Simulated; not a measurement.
{"formula": "In3AlN4", "space_group": "Cm", "property": "piezoelectric response", "method": {"name": "r²SCAN, from the Berry phases and stresses of strained cells, the Born charges and the vibrations at Γ, at 0 K", "program": "dft", "known_error": "In our tests of r²SCAN on three crystals like wurtzite, d₃₃ was 2 to 20% from the measured one, and a soft crystal's coefficients, or those whose electrons' and atoms' parts largely cancel, can be much further off."}, "notes": ["The coefficients are the independent ones of one domain, in Voigt's notation, with x along a and y in the plane of a and b. e is for a held strain, and d for a free crystal."], "values": {"largest_longitudinal_e_C_per_m2": 1.05, "largest_longitudinal_d_pC_per_N": 6.0, "largest_shear_d_pC_per_N": 9.6, "size_of_hydrostatic_d_pC_per_N": 0.4, "largest_longitudinal_g_mV_m_per_N": 50.8, "largest_thickness_coupling_k2_percent": 3.5, "largest_shear_thickness_coupling_k2_percent": 6.4, "largest_clamped_film_e31f_C_per_m2": 0.93, "largest_harvesting_figure_GPa": 7.7, "e_C_per_m2": {"e11": 0.44, "e12": -0.62, "e13": 0.08, "e15": 0.66, "e24": 0.05, "e26": -0.48, "e31": 0.59, "e32": 0.0, "e33": -0.52, "e35": 0.21}, "d_pC_per_N": {"d11": 2.2, "d12": -3.7, "d13": 1.1, "d15": 8.0, "d24": 0.3, "d26": -8.0, "d31": 3.9, "d32": 0.3, "d33": -4.1, "d35": 1.8}, "elastic_constants_GPa": {"C11": 255, "C12": 98.9, "C13": 114, "C22": 247, "C23": 109, "C33": 242, "C44": 65.1, "C55": 74.9, "C66": 60.6, "C15": 16.0, "C25": -6.8, "C35": -4.2, "C46": -3.0}}, "structure": {"cell": {"a": 12.596, "b": 3.421, "c": 5.952, "beta": 117.86}, "sites": [["In", "2a", 0, 0, 0], ["In", "2a", 0.2424, 0, 0.9055], ["In", "2a", 0.4867, 0, 0.4897], ["Al", "2a", 0.7442, 0, 0.4169], ["N", "2a", 0.1964, 0, 0.2227], ["N", "2a", 0.4326, 0, 0.0973], ["N", "2a", 0.6818, 0, 0.6555], ["N", "2a", 0.9157, 0, 0.5901]], "relaxed_in": "r²SCAN", "starting_structure": "an ordered model of a disordered alloy, made by putting other elements into a structure from the Materials Project or the Crystallography Open Database and relaxing it with the learned potential PET-OMat"}, "ground_state": {"method": "r²SCAN", "program": "dft", "energy_above_hull_meV_per_atom": 69, "magnetic_order": "none"}, "notes_on_the_results": {"notes": ["The longitudinal e is largest in size along (x, y, z) = (0.87, 0.00, 0.48), at +1.05 C/m². Of that, −0.78 comes from the electrons with the atoms held, and +1.83 from the atoms' shifts, to which the vibration at 503 cm⁻¹ (81% N and 12% Al, by kinetic energy) gives +0.98.", "A plate's most nearly longitudinal thickness vibration has a coupling k² of up to 3.5%, with the plate's normal along (x, y, z) = (0.87, 0.00, 0.48). Along it, the static permittivity with the cell held is 12.2, and the stiffness against stretching is 277 GPa. A shear thickness vibration's k² is up to 6.4%, with the normal along (x, y, z) = (0.87, 0.48, 0.12). Its motion is along (x, y, z) = (−0.21, 0.75, −0.63), with an e of 0.75 C/m² in size and a stiffness at zero field of 78.1 GPa. The static permittivity along that normal is 12.0.", "In a film that its substrate holds in the plane, the transverse coefficient e₃₁,f, which is the charge on its faces for a stretch in the plane, is up to 0.93 C/m² in size, with the film's normal along (x, y, z) = (0.87, 0.00, 0.50). With that normal, e₃₁,f is −0.93 C/m² for a stretch along (x, y, z) = (−0.50, 0.00, 0.87), against −0.90 for one across that. Of the −0.93, +0.68 comes from the electrons with the atoms held, and −1.61 from the atoms' shifts, to which the vibration at 503 cm⁻¹ (81% N and 12% Al, by kinetic energy) gives −0.99. The harvesting figure e₃₁,f²/ε is up to 7.7 GPa, with the normal along (x, y, z) = (0.87, 0.00, 0.50), where the film's relative permittivity is 12.7.", "In size, the largest longitudinal d is 6.0 pC/N, along (x, y, z) = (0.87, 0.00, 0.48). The largest voltage coefficient g of a plate with electrodes on its faces, which is d over the free crystal's permittivity, both along its normal, is 50.8 mV m/N, along (x, y, z) = (0.87, 0.00, 0.48). The largest shear coefficient of any cut is 9.6 pC/N in size, with the field along (x, y, z) = (0.87, 0.46, 0.15), and the shear in a plane that contains the field. The hydrostatic coefficient, which is the polarisation that an equal pressure on all sides gives, is 0.4 pC/N in size.", "The remaining notes are on the crystal's structure and ground state.", "At its size, the gap in r²SCAN is typically 20 to 40% too narrow, by our tests, and can be under half the real one."]}, "run_times": {"this_property": ["r²SCAN DFPT Γ-point phonons, permittivity and Born charges with their ground state (8 atoms, 384 k-points, 384-point k-mesh for the density and further k-points of its own for the field's response): 61 s on 16 vCPUs (AMD EPYC).", "r²SCAN single point with Berry-phase polarisation, 5 runs (8 atoms, 1,352 k-points): 77 s to 2.0 min each on 4 vCPUs, summing to 7.4 min.", "r²SCAN single point with Berry-phase polarisation, 3 runs (8 atoms, 1,352 k-points): 34 to 66 s each on 16 vCPUs (AMD EPYC), summing to 2.6 min.", "r²SCAN single point with Berry-phase polarisation (8 atoms, 1,352 k-points): 16 s on one H100 GPU.", "Together these used 88 vCPU-minutes and 16 s of an H100."]}}